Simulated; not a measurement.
{"material": "amorphous In₆₃Sn₂₃Si₈W₆ oxide", "nominal_atomic_percent": {"In": 22.95, "O": 63.57, "Si": 2.91, "Sn": 8.38, "W": 2.19}, "how_its_cells_were_made": "The learned potential PET-MAD-S 1.6 cooled 6 melts of about 98 atoms (starting temperature 3600 to 4300 K) at 78 to 95 K/ps, with its pressure corrected to DFT's, to 45% of their starting temperature, and then to 300 K in a few ps. VASP, in r²SCAN+rVV10 without spin, then relaxed each glass's atoms and volume at 0 K. Springs kept the hot anions from pairing. So fast a quench leaves more disorder than a real glass has, and the composition may really crystallise or unmix.", "cells": 6, "density": {"method": "The volume that VASP's r²SCAN+rVV10 gave after the learned potential's quench.", "known_error": "It was 4% from the measured density (root mean square) in 45 oxide glasses and dense films.", "g_per_cm3": 6.44}, "thermal_conductivity": {"method": "Calculated by the harmonic theory of Allen and Feldman, in r²SCAN+rVV10 without spin, by our plane-wave PAW DFT code. That relaxed each cell's atoms again at its volume, to 0.003 eV/Å, and found its force constants by perturbation theory, at 500 eV and Γ. They were interpolated to 4×4×4 wavevectors, with the long-ranged forces of the Born charges. A mode's diffusivity sums its couplings to the others by the heat flux, and we gave that sum's delta function a Gaussian's standard deviation of 1 to 1.1 meV, which is four spacings of the lower half of the modes. The modes have Bose–Einstein statistics, and the structure is frozen at every temperature. Anharmonicity, the long free paths of sound waves, any electrons' heat and a film's interfaces are left out.", "known_error": "It usually reads low, and it failed its check on films. For about 55 bulk oxide glasses at room temperature, it gave a median 0.8 of the measured value, and 0.65 to 1.1 for eight in ten. About a quarter of those were measured as diffusivities, which we multiplied by our own heat capacities. For 19 oxide and nitride films the median was 0.8 too, but that range was 0.5 to 1.6, and it predicted the changes between one laboratory's films no better than assuming none. In–Zn and In–Ga–Zn oxides read 0.45 to 0.75, and no oxide of Hf or Zr could be checked. Other temperatures are nearly unchecked, and the cold values can be much lower still, as Si₃N₄'s was at 100 K.", "numerical_tests": "In tests on three to fourteen oxide cells each, other k-points, a higher cutoff or HSE06 moved the value at 300 K by under 2%. Twice the atoms moved Al₂O₃'s by 2%, and SiO₂'s by −1 ± 8%. VASP's force constants, with our own sum, agreed within 3% in two cells.", "at_300_k_w_per_m_k": 0.704, "its_standard_error_over_the_cells": 0.01, "by_cell_at_300_k_w_per_m_k": {"1": 0.735, "2": 0.644, "3": 0.695, "4": 0.733, "5": 0.695, "6": 0.72}, "thermal_diffusivity_at_300_k_mm2_per_s": 0.296, "by_temperature_w_per_m_k": {"100 K": 0.403, "150 K": 0.524, "200 K": 0.607, "250 K": 0.664, "300 K": 0.704, "400 K": 0.752, "500 K": 0.779, "600 K": 0.795}}, "minimum_thermal_conductivity": {"method": "Cahill and Pohl's formula, for comparison, with the speeds of sound from Voigt's averages of VASP's r²SCAN+rVV10 elastic constants. For those a learned potential proposed how the ions follow a strain.", "known_error": "For about 75 oxides and nitrides, the value at 300 K was a median 1.0 times the measured one, and 0.7 to 1.6 for eight in ten. Such cells' Young's moduli average about a fifth under the measured ones, so the speeds are probably a tenth low.", "longitudinal_and_transverse_speeds_km_per_s": [4.82, 2.45], "at_300_k_w_per_m_k": 0.87, "at_high_temperature_w_per_m_k": 0.97}, "thermodynamics": {"method": "Our harmonic sums over the same r²SCAN+rVV10 modes of our DFT code, at constant volume.", "known_error": "They weren't checked against measurements. They leave out anharmonicity, expansion, the glass transition and the configurational entropy.", "heat_capacity_j_per_g_k": {"100 K": 0.165, "150 K": 0.239, "200 K": 0.295, "250 K": 0.338, "300 K": 0.369, "400 K": 0.41, "500 K": 0.433, "600 K": 0.448}, "vibrational_entropy_at_300_k_j_per_k_and_mole_of_atoms": 21.1, "zero_point_energy_mev_per_atom": 67.2}, "vibrations": {"method": "Our sums over the same harmonic r²SCAN+rVV10 modes and Allen–Feldman diffusivities of our DFT code, with the cells pooled. A participation ratio is 1 where all atoms share a mode's energy equally.", "known_error": "They weren't checked against measurements. In four cells of various glasses, VASP's wavenumbers agreed within about 5 cm⁻¹ (root mean square). So small a cell describes the lowest band poorly, and overstates a localised mode's participation ratio.", "columns": ["per cent of the modes", "their mean diffusivity in mm²/s", "per cent of the conductivity at 300 K", "their mean participation ratio at Γ", "per cent of the infrared intensity at Γ, by the Born charges of every cell"], "by_wavenumber_per_cm": {"0 to 100": [11.0, 0.512, 24.9, 0.25, 1.4], "100 to 200": [20.6, 0.372, 32.8, 0.34, 6.6], "200 to 300": [16.1, 0.25, 16.0, 0.37, 12.7], "300 to 400": [12.0, 0.197, 8.4, 0.28, 14.8], "400 to 500": [12.1, 0.215, 7.9, 0.25, 22.1], "500 to 600": [11.5, 0.213, 6.3, 0.24, 15.8], "600 to 700": [8.2, 0.164, 2.9, 0.14, 8.3], "700 to 800": [3.5, 0.076, 0.5, 0.06, 5.9], "800 to 900": [2.5, 0.057, 0.2, 0.05, 5.3], "900 to 1000": [2.0, 0.052, 0.1, 0.05, 5.3], "1000 to 1100": [0.4, 0.038, 0.0, 0.03, 1.6], "1100 to 1200": [0.1, 0.009, 0.0, 0.02, 0.2]}}, "dielectric_response": {"method": "Perturbation theory in r²SCAN+rVV10 by our DFT code, on a shifted 2×2×2 mesh, with the ions' part from the harmonic modes at Γ. One soft mode can dominate that part in a cell, so these are medians over every cell.", "known_error": "These weren't themselves checked against measurements. In 356 oxide cells both constants were a median 2% above those of a method in VASP, whose static constant erred by about 25% against measured oxides. That one was 1.6 to 1.8 times too high for five of nine films with much La or Zr, and only 0.4 to 0.6 of the four highest measured constants, those of Nb₂O₅, SrTa₂O₆, LaLuO₃ and a bismuth borate.", "electronic_dielectric_constant": 4.19, "static_dielectric_constant": 15.4, "mean_born_charges_e": {"In": 3.35, "O": -2.08, "Si": 3.33, "Sn": 4.03, "W": 5.4}}, "run_times": ["r²SCAN+rVV10 relaxation, perturbation theory with a field and Allen–Feldman sums in our DFT code, 6 runs (96 to 104 atoms): 524 to 1,125 s each on 16 vCPUs (AMD EPYC)."]}